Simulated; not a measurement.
{"formula": "Li3TcO4", "space_group": "Pmmn", "property": "orbital make-up of the electronic states", "method": {"name": "r²SCAN, with Löwdin's projections of the states", "program": "our DFT code", "known_error": "In our tests on 61 crystals, our DFT code and VASP agreed within 0.05 eV on a centre and 1 point on a share nine times in ten, but another choice of orbitals often changes a share by 10 to 60% of itself, and typically moves a centre by 0.1 eV, or by 0.3 for an early metal's d and 0.7 for a metal's p."}, "notes": ["Our DFT code projects the states on free atoms' orbitals, made orthogonal by Löwdin's method, and our own script averages over energy, so counts and shares are approximate.", "A shell's centre is the mean energy of the middle 80% of its filled states, over all its element's atoms, and its marks are the means around their 10% and 90% points. Its count includes its share of the bonds, so a formally empty shell has one too.", "What a shell has below the lowest energy that is counted, as in the 2s bands of N, O and F, is left out, so its count can be short.", "Energies are from the valence-band top, and states are counted down to −12 eV. A shell may have gaps between its marks, so its centre is a mean and needn't be a level. Weight in a distant band can pull a mark far out, and the centre too.", "The shares of the highest filled and the lowest empty state are means over any states that are degenerate with them. Those within 0.3 eV can differ, since a flatter band nearby can outweigh that state.", "The rest of the states lies in shells that aren't named, such as most elements' outer s, or in no orbital, as between the atoms. Most metals' empty p shells aren't projected on, so their neighbours' counts and shares take in part of that weight.", "The remaining notes are on the crystal's structure and ground state.", "r²SCAN can choose the wrong magnetic order, or give one to a crystal that really has none."], "caution": "The crystal's structure or ground state is in some doubt; see the notes after the results.", "values": {"filled_shells": {"Tc 4d": {"electrons_per_atom": 4.6, "centre_eV": -4.76, "lower_mark_eV": -6.6, "upper_mark_eV": -0.2}, "O 2p": {"electrons_per_atom": 5.0, "centre_eV": -4.14, "lower_mark_eV": -6.3, "upper_mark_eV": -2.2}}, "shares_within_0.3_eV_of_the_valence_band_top_percent": {"Tc 4d": 54, "O 2p": 43, "the rest": 3}, "shares_within_0.3_eV_of_the_conduction_band_bottom_percent": {"Tc 4d": 69, "O 2p": 28, "the rest": 3}, "shares_of_the_highest_filled_state_percent": {"Tc 4d": 51, "O 2p": 47, "the rest": 2}, "shares_of_the_lowest_empty_state_percent": {"Tc 4d": 71, "O 2p": 26, "the rest": 4}}, "structure": {"origin_choice": 2, "cell": {"a": 4.029, "b": 6.856, "c": 5.866}, "sites": [["Li", "2a", 0.25, 0.25, 0.1784], ["Li", "4e", 0.25, 0.5078, 0.6643], ["Tc", "2b", 0.25, 0.75, 0.165], ["O", "2a", 0.25, 0.25, 0.8342], ["O", "2b", 0.25, 0.75, 0.8526], ["O", "4e", 0.25, 0.5205, 0.3232]], "relaxed_in": "r²SCAN", "starting_structure": "a calculated one from the Open Quantum Materials Database"}, "ground_state": {"method": "r²SCAN", "program": "our DFT code", "energy_above_hull_meV_per_atom": 0, "magnetic_order": "antiferromagnetic"}, "notes_on_the_results": {"notes": ["The remaining notes are on the crystal's structure and ground state.", "Without a U, the gap in r²SCAN of a compound with moments on an open d shell can be several times too narrow."]}, "run_times": {"this_property": ["Our DFT code, r²SCAN single point with density of states (32 atoms, 60 k-points, 560-point k-mesh for the density of states, spin-polarised): 43 s on 16 vCPUs (AMD EPYC)."]}}